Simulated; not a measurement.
{"film": "Ru", "face": "Ru(10-11)", "precursor": "RuO4", "co_reactants": ["H2"], "about": "A calculated cycle of thermal atomic layer deposition (ALD), in growth on one face of the film itself, so it says nothing of nucleation on another material. Its values are calculated, and use a measurement only where they say so. The precursor and the process may never have been tried, and volatility wasn't calculated. * marks an adsorbed species, (g) a gas and (s) a solid. Formulas show which atoms are joined, and no multiple bonds.", "caveat": "In rev-vdW-DF2's tests of this slab with Cl, CO and an adatom, a finer k-mesh than the energies' moved an energy of adsorption by up to 0.02 eV (1.0%), a wider cell (where the site was the same) by 0.008 eV (0.4%), and more held layers by 0.09 eV (4.8%), where the percentages are of those energies' mean size.", "series": ["Thermal ALD on Ru(10-11) with H2, in which the metal's precursor changes", "Thermal ALD on Ru(10-11) from RuO4, in which the co-reactant changes", "Thermal ALD from RuO4 and H2, in which the film or its face changes"], "conditions": "RuO4 at 10 Pa for 2 s, then H2 at 100 Pa for 10 s, each followed by 5 s in vacuum.", "method": {"slab": "The slab was cut from the crystal at rev-vdW-DF2's lattice (a = 2.711, c = 4.276 Å), and is 6.5 Å thick, with its lowest 50% of atoms held. In rev-vdW-DF2 its surface energy is 10% above that of the lowest face that was tried, (0001).", "dft": "Plane-wave PAW DFT in our DFT code. Each adsorbed fragment and each step was calculated alone on a slab about 11 to 14 Å wide. Learned potentials proposed poses and paths, and rev-vdW-DF2 gave the structures and the adsorbates' harmonic vibrations. r²SCAN+rVV10, optB88-vdW and RPBE are single points on those. optB88-vdW is close kin to rev-vdW-DF2, so their agreement shows little. RPBE has no dispersion, and can leave a molecule unbound on those structures, which acts as a false barrier to its landing, so its kinetics means little for bulky precursors.", "network": "The steps were listed by rule: the loss of each ligand, the scissions of small fragments, chosen transfers of H and of ligands, and the ways to volatile products. A step outside that list may be faster. A metal complex or silane that any of our cycles doses is taken only in the pose in which it lands, even where a step makes it on the face. Some have a form that is lower by 0.2 to about 2 eV, so such a step can be far too slow.", "rates": "Harmonic transition-state theory, on the adsorbates' own modes less a saddle's lowest, with those under 50 cm⁻¹ raised to that, and ideal gases with their full entropy. There's no tunnelling, and equivalent paths count once. Diffusion and a molecule's landing in its adsorbed state are assumed to have no barrier. An atom joins or leaves a solid, with no barrier, as a bare adatom. On a flat face a lone one usually lies well above the solid, so the last ligand may leave more easily at a real step or island. A metal atom can also do so with one of the face's O, as at a kink, and in a further run with one halogen. Either can give etching, which may or may not be real. Where DFT's layers of a compound film's own elements, or of Al or Zn, gather into islands, atoms also pass straight between those and the solids, which can speed etching as well as growth, though a step's values are a lone adatom's. Other atoms first have to leave theirs.", "simulation": "Our own mean-field rate equations, with 15 sites a nm² and nothing fitted to measurements, ran from the clean face for up to 100 cycles. Residues can go on building up for thousands, so even a growth that isn't marked as still changing may later fall, or stop. By-products never return, one with a metal, Si or B but no C or H leaves no faster than its vapour pressure in that functional allows (where it isn't also a reactant, and the calculated solids and 100 Pa of O2 can make it up; RPBE's is often many powers of ten above the others', and can give false etching), and the face keeps its structure. In a cycle, residues stay on top and block the face, and a solid that their chemical potentials favour is only noted. The precursor was also run by itself, on the steps that all its cycles on this face share, and once more with its metal's carbides, nitrides, oxides and phosphides free to grow and one atomic layer of the film within reach. Any carbon of its own can also become graphite, with no barrier, in a third such run, and in no other. In those three its own O, and its N except on a nitride, are crowded as its other fragments are. No other solid has a surface of its own, so the model can miss the growth of an oxide that ends a real window. The cycles ended sooner only where they repeated exactly, or were very slow to integrate. Any others are marked as still changing if their deposit varied by over 5% plus 0.005 atoms a nm² in the last 30, unless they swing. A swing's mean can depend on the time steps. Bare foreign adatoms that are under 1e-20 a site name no solid, unless the face also holds islands of them, or bare carbon chains.", "crowding": "A fragment's binding weakens as in DFT's layers of it, or of one with the same two or more atoms other than H, and steeply beyond the densest, which a small cell can make too sharp for a large ligand. Any other, and NH3, is raised by the layer's spreading pressure times its van der Waals footprint, and if it's volatile by at most its binding. Any attraction in DFT's layers is left out, unless single atoms gather into islands. A gas with a calculated vapour pressure counts as volatile above 1e-4 Pa, a sharp switch that can itself start or stop the growth. Only this cycle's own layers lend their curves, so another cycle on this face may crowd the same fragment differently. A molecule that may lie on top of the layer takes almost no room, so one that evaporates slowly can pile up past a layer. A metal complex's saddle is raised as its reactants are, and any other by the mean of its two sides. There are no hydrogen bonds between unlike species, so NH3 and H2O are hindered too much. In 5678 of our rev-vdW-DF2 calculations of a fragment or a saddle in a layer of another, made after this rule was chosen, the mean rise was 0.52 eV, and 0.80 eV by this rule, whose mean error was 0.50 eV (77% of the rises' mean size). 40% of those layers were of O, CO, Cl or F, and 75% on pure metals. A full layer can jam, since a step's products need their whole size in it, which can give a false lack of growth. Growth can be very sensitive to those sizes: making one residue 7% smaller cut one cycle's a hundredfold, and giving fragments that differ only in H their own sizes, in place of one, moved some onsets by over 200 K, in several functionals alike. The model also assumes that H crowds only H, that bare metal atoms crowd only each other, that a co-reactant's own O, N, halogen, Si, B, Al or Zn species crowd only each other (but for O beside a halide or oxide precursor), and that all the rest crowd each other. In DFT's layers those groups do crowd each other. The assumption stands in for a real layer's defects and for reactions on top of it, so the groups' amounts can add up to more than a real face holds. One further run has a single group."}, "checks_against_measurements": ["This model missed our pass mark against published processes (70% of each outcome right, and temperatures within 50 K, better than guessing their median and 75% in order). So did an earlier version, whose cases guided its changes. It ran at its own doses, on flat faces, and is fitted to no case, but wasn't built blind to any. Growth counted, self-limited or not, at any temperature that the paper tried, unless one foreign solid stayed favoured. The figures are rev-vdW-DF2's. Its new cases are too few for a pass. Of 6 processes that grew the metal, it grew it in 3, but all of those are just old cases with one more dose. In 6 that grew an oxide or a nitride, it grew no metal, but nothing else either. For 7 precursors, its temperatures of decomposition were a mean 219 K from the published ones (42% of the absolute temperature; +162 K with its sign), or 120 K (23%; +40 K) if their carbon can become graphite, against 85 K for guessing their median. Many of the published ones are only upper bounds, and one is disputed. On the old cases, which are no test of the changes, it grew the metal in 19 of the 24 that did (RPBE in 4, and rev-vdW-DF2 in 2 if every adsorbate crowds every other), and wrongly in 3 of the 11 that didn't. It was off by 78 K (16%; +58 K) in 18 lowest reported temperatures of growth, against 47 K for guessing, and by 267 K (50%; +255 K) in 8 of decomposition, or 126 K (24%; +37 K) with graphite, against 86 K. Temperatures outside 50 to 650 °C count as those ends, and without graphite 9 of the 15 precursors didn't decompose below 650 °C. Most of the processes that grew the metal burn the ligands of Ru, Rh or Ir, and none confirms the model's growth from a chloride, or of a silicide or an aluminide.", "The model also missed our pass mark on published processes for Co, Cu, Ni, Pt, W and four nitrides, with no silicide or aluminide among them. They were listed beforehand, but the model was then changed after runs on closely related cycles, and a few weren't calculated. In rev-vdW-DF2 it grew the metal in 13 of 15 that did (7 if every adsorbate crowds every other, and 4 in RPBE), though two of those were only a Cu precursor's own decomposition. The count stayed at 13 until more of nitrogen's steps were added, which made it 14, but that came after these results had been seen, so the gain is no test. It grew the metal in just 2 of 12 more that had been set aside as poorer tests. It grew a conducting nitride in 2 of 10 that did, and only from 450 °C. Of 28 that gave an oxide, another nitride or nothing, it wrongly grew the conductor in 11 (4 with that crowding), and nothing in 14. With O₂ or O₃ as the only co-reactant, all 12 processes of Co, Cu, Ni and W really gave oxides, but it gave the metal in 7. It was off by a mean 122 K (23% of the absolute temperature; +89 K with its sign) in 11 lowest reported temperatures of growth, most of all on the nitrides, against 79 K for guessing their median. In 11 temperatures of decomposition, many only bounds and none on Cu or Ni, it was off by 264 K (51%; +264 K), or 135 K (26%; +84 K) with graphite, against 66 K. Those figures count as 650 °C the 2 that didn't grow below that, and the 7 that didn't decompose (1 with graphite).", "Against the tabulated enthalpies of 26 whole reactions of 12 precursors (halides, carbonyls and RuO₄), for each molecule of precursor, the mean absolute error was 1.57 eV (47% of the mean size) in rev-vdW-DF2, 1.59 (47%) in r²SCAN+rVV10, 1.94 (57%) in optB88-vdW and 1.76 (52%) in RPBE. Every one was too far uphill in every method, so the methods' spread doesn't show this error. VASP repeated three of them in all but RPBE, and was a further 0.05 to 0.36 eV uphill (2% to 13% of the error). In rev-vdW-DF2, 93 differences between them of over 0.3 eV (5.1 on average) were 15% off, and 95% had the right sign. So rev-vdW-DF2 missed our pass mark (0.5 eV and 15%). For 3 that burn two precursors' ligands, the mean absolute error was 5.53 eV (8.9% of the mean size) in rev-vdW-DF2, 4.46 (7.1%) in r²SCAN+rVV10, 5.67 (9.1%) in optB88-vdW and 4.88 (7.8%) in RPBE. So rev-vdW-DF2 missed our pass mark (the same).", "Against 15 barriers of small molecules on Ru, Rh, Ir and NiAl, derived from measurements (three are those of functionals that match molecular beams, one of them RPBE), the mean absolute error was 0.41 eV (46% of the mean size) in rev-vdW-DF2, 0.50 (55%) in r²SCAN+rVV10, 0.35 (39%) in optB88-vdW and 0.16 (18%) in RPBE. On average rev-vdW-DF2 put the 7 from the gas 0.56 eV (77%) too low, the 5 splittings on the surface 0.29 eV (31%) too low and the 3 recombinations 0.28 eV (22%) too high. In rev-vdW-DF2, 29 differences between them of over 0.2 eV (0.87 on average) were 58% off, and 86% had the right sign. So rev-vdW-DF2 missed our pass mark (0.2 eV and 25%, with differences under 50% off and 85% right in sign). RPBE met it. Trends between faces are barely tested. No measured case had a halogen, a precursor or a large ligand, or was on Mo or a silicide.", "Against 9 binding energies of H, O and small molecules on Ru, Rh and Ir, derived from measurements, the mean absolute error was 0.33 eV (29% of the mean size) in rev-vdW-DF2, 0.49 (43%) in r²SCAN+rVV10, 0.33 (29%) in optB88-vdW and 0.29 (25%) in RPBE. In rev-vdW-DF2, all of them were too strong. RPBE's error is mostly that of NH₃ and two alkanes, which it binds too weakly or not at all. In rev-vdW-DF2, 7 differences between them of over 0.2 eV (0.61 on average) were 25% off, and 100% had the right sign. So rev-vdW-DF2 missed our pass mark (0.2 eV and 25%, with differences under 50% off and 85% right in sign). Trends between faces are barely tested. No measured case had a halogen, a precursor or a large ligand, or was on Mo or a compound."], "this_network": {"fragments": 14, "steps": {"with a saddle": 18, "with no saddle on their lowest proposed path": 1}, "layers": 3}, "how_steps_are_given": "Each functional's list is the reaction energy and the barrier (electronic, in eV), and log10 of the rate constant per second at 200, 300 and 400 °C. All are for the bare face, and count from reactants that lie apart, so crowding changes them. A rate is the constant times each reactant's coverage, and a landing's is for one site at its dose's pressure. The bonds and the prefactor are rev-vdW-DF2's, and the prefactor goes with the electronic barrier at 300 °C. The lists of fastest steps rank only scissions, chosen transfers and desorption, and not additions or most other reverse steps, which may be faster.", "cycle": {"simulation": "rev-vdW-DF2's at 275 °C", "outcome": "self-limited growth", "its last cycle's balance for each Ru atom, to two figures, without traces but with side reactions, which an endless supply of gas can make huge": "RuO4(g) + 3.6 H2(g) → Ru(s) + 0.18 O2(g) + 3.6 H2O(g)", "route": "One closed route along that cycle's net flows, for one unit of Ru. Others run beside it, so its net reaction needn't be the balance.", "net": {"reaction": "RuO4(g) + 4 H2(g) → Ru(s) + 4 H2O(g)", "electronic energy, and free energy at 200, 300 and 400 °C with each gas at 1 bar, in eV": {"rev-vdW-DF2": [-6.41, -5.45, -5.4, -5.34], "r²SCAN+rVV10": [-7.19, -6.22, -6.18, -6.12], "optB88-vdW": [-6.09, -5.13, -5.08, -5.02], "RPBE": [-5.98, -5.02, -4.97, -4.91]}, "agreement": "The functionals agree on the sign at 300 °C, where they differ by up to 1.21 eV, or 22% of its mean size.", "by_other_methods": {"about": "Enthalpy at 298 K, partly from measurement. The gases and the solid's free atoms are in each method, in Gaussians, with rev-vdW-DF2's vibrations. The atoms condense by their elements' measured enthalpies of sublimation (CRC Handbook, 2000), and a compound forms from its elements in rev-vdW-DF2. It has no spin–orbit coupling, whose lowering of a heavy atom would put deposition further downhill. No rate or simulation uses it. Against the tabulated enthalpies of 12 reductions of gaseous halides and oxides by H₂, the mean absolute error was 0.46 eV (20% of the mean size) in ωB97M-V, 0.55 (23%) in ωB97M(2) and 0.35 (15%) in CCSD(T). So ωB97M-V missed our pass mark (0.5 eV and 15%). On the 26 reactions by which the slabs' methods were checked, the mean absolute error was 0.72 eV (21% of the mean size) in ωB97M-V, 0.85 (25%) in ωB97M(2) and 0.32 (9.4%) in CCSD(T). On the 3 that burn ligands, the mean absolute error was 1.68 eV (2.7% of the mean size) in ωB97M-V, 1.68 (2.7%) in ωB97M(2) and 0.32 (2.1%) in CCSD(T) (on the 1 that gave a value). No scored case had Rh or Ir.", "enthalpy_at_25_°C_eV": {"CCSD(T)": -7.99, "ωB97M-V": -9.75, "ωB97M(2)": -7.31}}}, "doses": [{"dose": "RuO4", "sum": "RuO4(g) → RuO4*", "steps": [{"step": "RuO4(g) → RuO4*", "rev-vdW-DF2": [-6.2, 0.0, 3.8, 3.8, 3.7], "r²SCAN+rVV10": [-7.02, 0.0, 3.8, 3.8, 3.7], "optB88-vdW": [-6.2, 0.0, 3.8, 3.8, 3.7], "RPBE": [-4.37, 0.0, 3.8, 3.8, 3.7]}]}, {"dose": "H2", "sum": "RuO4* + 4 H2(g) → Ru(s) + 4 H2O(g)", "steps": [{"step": "RuO4* → RuO3* + O*, with no saddle by assumption", "note": "Many starts of RuO4* fell apart as they relaxed on the learned potential PET-MAD, so the simulation lets it split and rejoin with no saddle, beside any path that has one. DFT didn't test that.", "reaction_energy_eV": {"rev-vdW-DF2": -0.55, "r²SCAN+rVV10": -0.62, "optB88-vdW": -0.46, "RPBE": -0.39}}, {"step": "RuO3* → RuO2* + O*", "rev-vdW-DF2": [-1.32, 0.12, 12.0, 12.2, 12.3], "r²SCAN+rVV10": [-1.35, 0.21, 10.9, 11.4, 11.6], "optB88-vdW": [-1.31, 0.1, 12.2, 12.4, 12.5], "RPBE": [-1.36, 0.0, 13.0, 13.1, 13.1], "bonds_at_the_saddle": "Ru–O 2.28 Å", "log10_prefactor": 13.2}, {"step": "RuO2* → RuO* + O*", "rev-vdW-DF2": [-0.11, 0.71, 6.1, 7.4, 8.4], "r²SCAN+rVV10": [-0.12, 0.82, 4.9, 6.4, 7.5], "optB88-vdW": [-0.1, 0.69, 6.2, 7.5, 8.4], "RPBE": [-0.18, 0.41, 9.3, 10.0, 10.6], "bonds_at_the_saddle": "Ru–O 2.32 Å", "log10_prefactor": 13.6}, {"step": "H2(g) → H2*", "times": "4", "rev-vdW-DF2": [-0.53, 0.0, 5.8, 5.7, 5.7], "r²SCAN+rVV10": [-0.68, 0.0, 5.8, 5.7, 5.7], "optB88-vdW": [-0.47, 0.0, 5.8, 5.7, 5.7], "RPBE": [-0.32, 0.0, 5.8, 5.7, 5.7]}, {"step": "H2* → 2 H*, with no saddle by assumption", "times": "4", "note": "Many starts of H2* fell apart as they relaxed on the learned potential PET-MAD, so the simulation lets it split and rejoin with no saddle, beside any path that has one. DFT didn't test that.", "reaction_energy_eV": {"rev-vdW-DF2": -0.81, "r²SCAN+rVV10": -0.92, "optB88-vdW": -0.74, "RPBE": -0.74}}, {"step": "RuO* → Ru(s) + O*, as at a kink, with no saddle by assumption", "reaction_energy_eV": {"rev-vdW-DF2": -1.1, "r²SCAN+rVV10": -1.09, "optB88-vdW": -1.05, "RPBE": -0.99}}, {"step": "H* + O* → OH*", "times": "8", "rev-vdW-DF2": [0.59, 1.33, -0.3, 2.1, 3.8], "r²SCAN+rVV10": [0.61, 1.43, -1.4, 1.2, 3.0], "optB88-vdW": [0.55, 1.32, -0.2, 2.1, 3.8], "RPBE": [0.6, 1.34, -0.4, 2.0, 3.7], "bonds_at_the_saddle": "O–H 1.35 Å", "log10_prefactor": 13.8}, {"step": "2 OH* → H2O* + O*", "times": "4", "rev-vdW-DF2": [0.23, 0.61, 6.4, 7.5, 8.3], "r²SCAN+rVV10": [0.36, 0.72, 5.2, 6.5, 7.4], "optB88-vdW": [0.21, 0.56, 6.9, 7.9, 8.6], "RPBE": [-0.07, 0.46, 8.0, 8.8, 9.4], "bonds_at_the_saddle": "O–H 1.05 Å, H–O 1.48 Å", "log10_prefactor": 12.8}, {"step": "H2O* → H2O(g)", "times": "4", "rev-vdW-DF2": [0.65, 0.65, 8.6, 9.6, 10.3], "r²SCAN+rVV10": [0.78, 0.78, 7.3, 8.5, 9.4], "optB88-vdW": [0.66, 0.66, 8.5, 9.6, 10.2], "RPBE": [0.26, 0.26, 12.8, 13.1, 13.1], "log10_prefactor": 15.4}]}]}, "competing_reactions": {"fastest_steps_of_each_reactant_and_ligand": {"RuO4*": [{"step": "RuO4* → RuO3* + O*, with no saddle by assumption", "values": "as above"}, {"step": "RuO4* → RuO3* + O*", "rev-vdW-DF2": [-0.55, 0.12, 11.3, 11.5, 11.7], "r²SCAN+rVV10": [-0.62, 0.16, 10.8, 11.1, 11.3], "optB88-vdW": [-0.46, 0.14, 11.1, 11.3, 11.5], "RPBE": [-0.39, 0.06, 11.9, 12.0, 12.1], "bonds_at_the_saddle": "Ru–O 2.86 Å", "log10_prefactor": 12.6}, {"step": "RuO4* → RuO4(g)", "rev-vdW-DF2": [6.2, 6.2, -48.8, -37.4, -29.4], "r²SCAN+rVV10": [7.02, 7.02, -57.5, -44.6, -35.5], "optB88-vdW": [6.2, 6.2, -48.7, -37.4, -29.4], "RPBE": [4.37, 4.37, -29.3, -21.3, -15.7], "log10_prefactor": 17.1}], "H2*": [{"step": "H2* → 2 H*", "rev-vdW-DF2": [-0.81, 0.03, 13.0, 13.1, 13.1], "r²SCAN+rVV10": [-0.92, 0.02, 13.0, 13.1, 13.1], "optB88-vdW": [-0.74, 0.05, 12.9, 12.9, 12.9], "RPBE": [-0.74, 0.04, 13.0, 13.0, 13.0], "bonds_at_the_saddle": "H–H 1.07 Å", "log10_prefactor": 13.3}, {"step": "H2* → H2(g)", "rev-vdW-DF2": [0.53, 0.53, 9.0, 9.9, 10.5], "r²SCAN+rVV10": [0.68, 0.68, 7.4, 8.6, 9.4], "optB88-vdW": [0.47, 0.47, 9.6, 10.4, 10.9], "RPBE": [0.32, 0.32, 11.3, 11.8, 12.1], "log10_prefactor": 14.6}, {"step": "H2* + O* → OH* + H*", "rev-vdW-DF2": [-0.22, 1.03, 2.4, 4.2, 5.4], "r²SCAN+rVV10": [-0.31, 1.09, 1.7, 3.6, 4.9], "optB88-vdW": [-0.19, 1.03, 2.4, 4.1, 5.4], "RPBE": [-0.14, 1.07, 1.9, 3.8, 5.1], "bonds_at_the_saddle": "H–H 1.01 Å, H–O 1.49 Å", "log10_prefactor": 13.2}]}, "the_precursor_alone": {"about": "One dose and purge of the precursor on the clean face at 400 °C, in rev-vdW-DF2's simulation.", "gases_given_off_less_taken_up_per_nm2": {"RuO4(g)": -5.4, "O2(g)": 3.4, "RuO3(g)": 0.018}, "left_on_each_nm2": {"RuO4*": 3.1, "O*": 2.3}, "one_of_its_routes": "RuO4(g) → RuO4*", "steps": [{"step": "RuO4(g) → RuO4*", "values": "as above"}]}, "by_thermodynamics": {"about": "Each reactant's most favourable overall reaction by itself or with the film, whatever its rate, among the calculated solids and this network's gases, by rev-vdW-DF2's free energy at 300 °C.", "RuO4": {"reaction": "Ru(s) + RuO4(g) → 2 RuO2(s)", "electronic energy, and free energy at 200, 300 and 400 °C with each gas at 1 bar, in eV": {"rev-vdW-DF2": [-3.74, -2.61, -2.39, -2.17], "r²SCAN+rVV10": [-4.71, -3.58, -3.36, -3.14], "optB88-vdW": [-4.13, -3.0, -2.77, -2.55], "RPBE": [-1.54, -0.41, -0.18, 0.04]}, "agreement": "The functionals agree on the sign at 300 °C, where they differ by up to 3.18 eV, or 146% of its mean size."}, "H2": "none"}, "decomposition_in_the_gas": {"method": "Single points in Gaussian bases in our DFT code, on PBE0-D3(BJ) structures, for the single steps that a search with the learned potential OrbMol-v2 found likeliest. Saddles have transition-state theory's rates, and bonds that break without one a ceiling, from rejoining at every collision. The rates are for 10 Pa of the vapour in 100 Pa of N2, and are forward ones alone, so less is lost where the products rejoin. Surfaces, chains and routes of several steps aren't counted, and can be far faster. Against 5 measured rates of silanes' and aluminium alkyls' eliminations at high pressure, the rates were off by a mean factor of 18.1 in ωB97M-V, 19.8 in PBE0-D3(BJ) and 86.0 in r²SCAN-D4. As free-energy barriers, in ωB97M-V, 8 differences between them of over 0.2 eV (0.68 on average) were 29% off, and 100% had the right sign. So ωB97M-V missed our pass mark (tenfold, with differences under 50% off and 85% right in sign). No transition metal's rate was checked, nor the slowing at low pressure. These rates aren't in the simulation.", "RuO4": {"fastest_at_400_°C": "RuO4 → RuO3 + O", "doubts": ["Some of these results are doubtful; see the notes after them."], "log10 of a ceiling on the calculated channels' forward rate per second at 200, 300 and 400 °C": {"ωB97M-V": [-20.2, -14.3, -10.3], "PBE0-D3(BJ)": [-25.2, -18.4, -13.7], "r²SCAN-D4": [-33.4, -25.1, -19.3], "ωB97M(2)": [-27.5, -20.3, -15.3], "CCSD(T)": [-25.0, -18.2, -13.6]}, "notes_on_the_results": {"doubts": ["The total lacks RuO4 → RuO2 + O2, which has no rate but may be faster."]}}, "H2": {"fastest_at_400_°C": "H2 → 2 H", "log10 of a ceiling on the calculated channels' forward rate per second at 200, 300 and 400 °C": {"ωB97M-V": [-39.8, -31.6, -25.8], "PBE0-D3(BJ)": [-38.0, -30.1, -24.5], "r²SCAN-D4": [-39.4, -31.3, -25.6], "ωB97M(2)": [-39.8, -31.6, -25.8], "CCSD(T)": [-40.2, -31.9, -26.1]}}}}, "simulated_growth": {"about": "Simulated every 25 °C. Growth is the metal's atoms a nm² in the last cycle, and counts from 0.15. It's unlimited, as in chemical vapour deposition, if it's over 30 or if a dose of the precursor by itself still deposits over a quarter as much after 200 to 1,900 s of it, on the shared steps, which lack any traps or routes that this cycle's add. That deposit may then still be changing, by tenfold or more. What one reactant deposits otherwise is named at about that share, and etching is a net loss of the metal. Such rates assume an endless supply of gas. Self-limited growth needn't be saturated, since the cycle may clear the residues that stop a reactant by itself. A window is where growth is self-limited, the metal's share of the deposit is within 9 at.% of the film's, the precursor doesn't go on depositing with its residues, and no foreign solid is named. One is named only if it's favoured at the end of every dose (in unlimited growth, of the precursor's), among the elements and the incomplete set of compounds, nearly all binary, that were calculated. The face also has to hold over one atom a nm² of each of its foreign elements, even if only in whole ligands, so a solid may be favoured within a window too. Of several, the one that gains most for each of its atoms is named, though another may be more stable. All four functionals put every checked deposition from a halide, a carbonyl or RuO4 too far uphill, by about half of its enthalpy's mean size, so a lack of growth, or etching, may be false even where they agree.", "doubt": "RuO3 leaves as fast as its vapour pressure in the model allows at 425 to 650 °C in rev-vdW-DF2; 625 to 650 °C in r²SCAN+rVV10; 450 to 650 °C in optB88-vdW. That rate is an upper bound, and the pressure can be several powers of ten off, so any etching, onset or end of growth there is unsure. Up to 400 °C the film is etched as RuO3 in only some functionals (350 to 400 °C in RPBE), so that may be their error. At 350 °C that gas's vapour pressure is about 1e-7 Pa in rev-vdW-DF2, 1e-13 Pa in r²SCAN+rVV10, 1e-8 Pa in optB88-vdW and 1e4 Pa in RPBE. In rev-vdW-DF2 at 50 to 125 °C the cycles leave over 1.5 units of adsorbed oxide on each nm². It's crowded by its footprint, a rough rule on which the growth can depend strongly.", "rev-vdW-DF2": {"outcomes": {"50 to 125 °C": "no growth of Ru", "150 to 375 °C": "self-limited growth", "400 to 450 °C": "self-limited growth; the precursor by itself deposits more if its residues can form RuO2", "475 to 650 °C": "unlimited growth, with solid RuO2 favoured; the precursor by itself deposits more if its residues can form RuO2"}, "°C": [100, 150, 200, 250, 300, 350, 400], "Ru from the precursor alone": [0, 0, 0, 0, 0, 0.014, 0.24], "the same if its residues can form solids": [0, 0, 0, 0, 0, 0.007, 3.0], "at_125_°C_where_the_cycles_give_no_growth": {"left_on_each_nm2": {"RuO4*": 5.2, "H*": 3.7}, "most_limiting_step": "RuO4* → RuO4(g), in the dose and purge of H2. Its barrier on the bare face is 6.20 eV. Made ten times faster both ways, it raises the growth a few cycles later from 4.6e-06 to 7e-06, the most of 7 tried that pile up no residue. Over the last 20 of 200 more cycles the mean growth is 8.7e-06 with that haste, and 4.7e-06 without."}}, "r²SCAN+rVV10": {"outcomes": {"50 to 75 °C": "no growth of Ru", "100 to 125 °C": "no growth of Ru, with solid RuO2 favoured", "150 to 250 °C": "no growth of Ru", "275 to 450 °C": "self-limited growth", "475 to 500 °C": "self-limited growth; the precursor by itself deposits more if its residues can form RuO2", "525 to 650 °C": "unlimited growth, with solid RuO2 favoured; the precursor by itself deposits more if its residues can form RuO2"}, "°C": [100, 150, 200, 250, 300, 350, 400], "Ru from the precursor alone": [0, 0, 0, 0, 0, 0, 0.034], "the same if its residues can form solids": [0, 0, 0, 0, 0, 0, 0.056], "at_250_°C_where_the_cycles_give_no_growth": {"left_on_each_nm2": {"RuO4*": 4.6, "H*": 1.1}, "most_limiting_step": "H* + O* → OH*, in the dose and purge of H2. Its barrier on the bare face is 1.43 eV. Made ten times faster both ways, it raises the growth a few cycles later from 0.12 to 0.58, the most of 9 tried that pile up no residue. Over the last 20 of 200 more cycles the mean growth is 0.57 with that haste, and 0.12 without."}}, "optB88-vdW": {"outcomes": {"50 to 75 °C": "no growth of Ru", "100 °C": "no growth of Ru, with solid RuO2 favoured", "125 °C": "no growth of Ru", "150 to 400 °C": "self-limited growth", "425 to 525 °C": "self-limited growth; the precursor by itself deposits more if its residues can form RuO2", "550 to 650 °C": "unlimited growth, with solid RuO2 favoured; the precursor by itself deposits more if its residues can form RuO2"}, "°C": [100, 150, 200, 250, 300, 350, 400], "Ru from the precursor alone": [0, 0, 0, 0, 0, 0.0076, 0.13], "the same if its residues can form solids": [0, 0, 0, 0, 0, 0.012, 0.34], "at_125_°C_where_the_cycles_give_no_growth": {"left_on_each_nm2": {"RuO4*": 5.2, "H*": 1.0}, "most_limiting_step": "The face is still slowly filling with O, of which the doses remove less than they bring."}}, "RPBE": {"outcomes": {"50 °C": "no growth of Ru", "75 to 300 °C": "self-limited growth", "325 °C": "no growth of Ru", "350 to 475 °C": "etching", "500 to 600 °C": "the equations couldn't be integrated", "625 to 650 °C": "etching"}, "°C": [100, 150, 200, 250, 300, 350, 400], "Ru from the precursor alone": [0, 0, -0.015, -0.038, -0.25, -4.7, -47], "at_50_°C_where_the_cycles_give_no_growth": {"left_on_each_nm2": {"RuO4*": 4.7, "H*": 2.7}}}, "rev-vdW-DF2, if every adsorbate crowds every other": {"50 to 150 °C": "no growth of Ru, with solid RuO2 favoured", "175 °C": "no growth of Ru", "200 to 375 °C": "self-limited growth", "400 to 450 °C": "self-limited growth; the precursor by itself deposits more if its residues can form RuO2", "475 to 650 °C": "unlimited growth, with solid RuO2 favoured; the precursor by itself deposits more if its residues can form RuO2"}}, "one_simulated_cycle": {"about": "Cycle 3 of rev-vdW-DF2's simulation at 275 °C, on each nm². Only the largest amounts are given.", "doses": [{"dose": "RuO4", "gases_given_off_less_taken_up": {"RuO4(g)": -3.1, "O2(g)": 0.57}, "left_after_its_purge": {"O*": 6.7, "RuO4*": 1.9}}, {"dose": "H2", "gases_given_off_less_taken_up": {"H2(g)": -11, "H2O(g)": 11}, "left_after_its_purge": {"O*": 3.3}}]}, "simulated_window_up_to_400_°C": {"rev-vdW-DF2": "150 to 375 °C", "r²SCAN+rVV10": "275 to 400 °C", "optB88-vdW": "150 to 400 °C", "RPBE": "75 to 300 °C", "agreement": "All have one, and share 275 to 300 °C.", "rev-vdW-DF2, if every adsorbate crowds every other": "200 to 375 °C", "caveat": "Within rev-vdW-DF2's window, a long dose of the precursor by itself favours solid RuO2. It might go on decomposing on that solid, which the model can't show, so a real window may end far lower.", "solids_within_a_cycle": "At 275 °C rev-vdW-DF2 favours solid RuO2 after RuO4, by 0.45 eV an atom. The model keeps such atoms on top, for another dose to remove, so a real film may be less pure, or that solid.", "self-limited growth, without the window's other conditions": {"rev-vdW-DF2": "150 to 400 °C", "r²SCAN+rVV10": "275 to 400 °C", "optB88-vdW": "150 to 400 °C", "RPBE": "75 to 300 °C"}}}